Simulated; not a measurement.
{"formula": "Fe2NiPd9", "space_group": "P4/mmm", "property": "electric field gradients and quadrupole couplings", "method": {"name": "r²SCAN", "program": "our DFT code", "known_error": "In our tests on 74 crystals, none a known magnet or with a U, 83 quadrupole couplings lay typically 10% from the measured ones, but small ones can be far off, and in four salts with nearly degenerate d orbitals Fe's Mössbauer splittings were mostly 1.6 to 3 times too large."}, "notes": ["The gradients are for atoms at rest. Vzz is the tensor's principal value of largest size. A coupling is the size of eQVzz/h, for the isotope's tabulated quadrupole moment Q (Stone, IAEA, INDC(NDS)-0833, 2021). A site's number counts its element's sites in the structure's order.", "The gradient at Ni is less sure than the known error says. In our repeats of gradients over 0.3 × 10²¹ V/m² that passed our other checks, our DFT code's and VASP's sizes differed by over a quarter at 17 of 48 sites of Ni and 12 of 44 of Ir, against 4% of all others.", "The gradients are those of the magnetic state, whose order, uneven filling of the orbitals or slight distortion can give a site a gradient or an asymmetry that the structure's symmetry forbids. Where it makes a site's atoms differ, the largest is given. An NQR line leaves out the hyperfine field of that order, which would split it.", "The remaining notes are on the crystal's structure and ground state.", "r²SCAN puts the magnetic metals Cr, Fe and Co too low in energy beside many of their compounds, so one that has been made can seem unstable, most of all where that element is among its competing phases.", "r²SCAN can give a metal moments that are too large, or that the real one lacks, and can choose the wrong order."], "caution": "Some of these results are doubtful; see the notes after them.", "values": {"sites": {"Fe": {"Vzz_1e21_V_per_m2": -0.69, "asymmetry": 0.0}, "Ni": {"Vzz_1e21_V_per_m2": 5.35, "asymmetry": 0.0, "Vzz_axis": "along c", "isotope": "61Ni", "quadrupole_coupling_size_MHz": 21.0, "highest_NQR_line_MHz": 10.5}, "Pd1": {"Vzz_1e21_V_per_m2": -1.03, "asymmetry": 0.0, "isotope": "105Pd", "quadrupole_coupling_size_MHz": 16.5, "highest_NQR_line_MHz": 4.95}, "Pd2": {"Vzz_1e21_V_per_m2": -2.67, "asymmetry": 0.14, "isotope": "105Pd", "quadrupole_coupling_size_MHz": 42.6, "highest_NQR_line_MHz": 12.7}, "Pd3": {"Vzz_1e21_V_per_m2": -2.75, "asymmetry": 0.0, "isotope": "105Pd", "quadrupole_coupling_size_MHz": 43.8, "highest_NQR_line_MHz": 13.2}, "Pd4": {"Vzz_1e21_V_per_m2": -2.58, "asymmetry": 0.13, "isotope": "105Pd", "quadrupole_coupling_size_MHz": 41.2, "highest_NQR_line_MHz": 12.3}}}, "structure": {"cell": {"a": 3.856, "c": 11.516}, "sites": [["Fe", "2g", 0, 0, 0.3296], ["Ni", "1a", 0, 0, 0], ["Pd", "1c", 0.5, 0.5, 0], ["Pd", "2e", 0, 0.5, 0.5], ["Pd", "2h", 0.5, 0.5, 0.3334], ["Pd", "4i", 0, 0.5, 0.1671]], "relaxed_in": "r²SCAN", "starting_structure": "a calculated one from the Alexandria database"}, "ground_state": {"method": "r²SCAN", "program": "our DFT code", "energy_above_hull_meV_per_atom": 38, "magnetic_order": "ferromagnetic"}, "notes_on_the_results": {"notes": ["By Löwdin's projections, Ni's d orbitals hold 8.63 electrons, and dxy + dx²−y² − (dxz + dyz)/2 − dz² is +0.16, with z along the axis of Vzz. These counts move charge from anions to cations, so they compare only between sites with like neighbours, and to about 0.03 electron. A positive imbalance makes Vzz more positive, but uneven p orbitals, which aren't counted, often outweigh it.", "The gradient at Pd1, Pd2, Pd3 and Pd4 is what is left of large parts that cancel. In our repeats of gradients over 0.3 × 10²¹ V/m² that passed our other checks, our DFT code's and VASP's sizes differed by over a quarter at 3 of 36 sites of Pd and 12 of 55 of Pt.", "At Fe, Pd1, Pd2, Pd3 and Pd4, a coarser mesh of k-points may change the gradient by up to a quarter, or by 0.04 × 10²¹ V/m² where it is small."]}, "run_times": {"this_property": ["Our DFT code, r²SCAN single point with electric field gradients, with its SCF unconverged, 2 runs (12 atoms, 1,152 k-points, spin-polarised): 5.1 to 8.0 min each on 16 vCPUs (AMD EPYC).", "Our DFT code, r²SCAN single point with electric field gradients (12 atoms, 1,152 k-points, spin-polarised): 5.5 min on 32 vCPUs (AMD EPYC).", "Our DFT code, r²SCAN single point with electric field gradients (12 atoms, 486 k-points, spin-polarised): 4.7 min on 16 vCPUs (AMD EPYC).", "Our DFT code, r²SCAN single point (12 atoms, 486 k-points, spin-polarised): 5.2 min on 16 vCPUs (AMD EPYC).", "Together these used 9.1 vCPU-hours."]}}